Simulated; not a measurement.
{"formula": "Cs2RbMgF6", "space_group": "Fm-3m", "property": "magnetic ground state among collinear orders", "method": {"name": "r²SCAN", "program": "dft", "known_error": "On insulators without a U in our tests, it told rightly whether a magnet has a net moment or is an antiferromagnet in 124 of 135, missed measured ordered moments by 0.4 μB on average, and gave an order to 9 of 22 that really have none. Its competing phases and elements may have used any of our builds. Put on one zero, their energies agreed within 0.13 meV per atom in nine of ten, but about one magnetic run in fifty ended in another state."}, "notes": ["The moments are spins alone, and a site's is that within a sphere whose radius is about 0.4 of its atom's shortest bond.", "By the formula's charges, its anions' p bands have holes, which r²SCAN tends to spread too far. A real crystal would probably trap those, on single anions or between two, and so have a wider gap."], "caution": "Some of these results are doubtful; see the notes after them.", "structure": {"cell": {"a": 9.276}, "sites": [["Cs", "8c", 0.25, 0.25, 0.25], ["Rb", "4a", 0, 0, 0], ["Mg", "4b", 0.5, 0.5, 0.5], ["F", "24e", 0.2879, 0, 0]], "relaxed_in": "r²SCAN", "starting_structure": "a calculated one from the Alexandria database"}, "values": {"magnetic_order": "antiferromagnetic", "kind_of_order_is_decided_in_this_method": false, "net_moment_μB_per_formula_unit": 0.0, "site_moments_μB": {"F": [0.16, -0.16]}, "list_of_orders": [{"order": "the ground state's order (spins opposed in none of the F–F pairs at 2.78 Å and half at 3.77 Å)", "energy_meV_per_magnetic_atom": -1.9}, {"order": "parallel spins", "energy_meV_per_magnetic_atom": 0}, {"order": "spins opposed in none of the F–F pairs at 2.78 Å and 2/3 at 3.77 Å", "energy_meV_per_magnetic_atom": 2.7}, {"order": "spins opposed in all of the F–F pairs at 2.78 Å and all at 3.77 Å (0.2 μB on only 2/3 of the F)", "energy_meV_per_magnetic_atom": 3.2}]}, "ground_state": {"method": "r²SCAN", "program": "dft", "energy_above_hull_meV_per_atom": 67}, "notes_on_the_results": {"notes": ["By their coarse meshes of k-points, the list's energies can be several meV off.", "The magnetic order is undecided, since the lowest states are too close to rank with confidence. One of them has a net moment of 1.0 μB per formula unit, and the values are for another. Spins are parallel out to 2.78 Å, and opposed in half of the F–F pairs at 3.78 Å and in none at 3.94 Å. The spins form (111) layers 2.3 to 3.1 Å apart, two up and two down.", "This is the lowest state found from 12 collinear starts. The list's distances and energies, per F, are from rougher runs with fewer k-points, on the structure relaxed from parallel spins. With the two compared states relaxed and with the full k-points, this state lies 2.1 meV per F below parallel spins. The list leaves out the state without moments, which lies at +17.8.", "In its magnetic order, a distortion strains the crystal by up to 0.7%, which is averaged out in the structure that is given."]}}